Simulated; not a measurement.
{"material": "amorphous Hf₀.₆Ti₀.₄O₁.₄₅N₀.₃₆ on monolayer MoS₂", "family": "amorphous insulators on monolayer channels", "design": {"channel": "MoS2", "host": "Hf", "guest": "Ti", "share": 0.4, "nitrogen": 0.2}, "what": "one cell of amorphous Hf₀.₆Ti₀.₄O₁.₄₅N₀.₃₆", "formula": "Hf22Ti15N14O53", "method": "Quenched from the melt with the learned potential PET-MAD, which also gave the vibrations, and relaxed with its cell in r²SCAN (our DFT code). The gap with vibrations is from one snapshot, so its difference from the gap at rest is noisy. A gap is at Γ. It passes over one filled level for every 20 anions, and up to as many empty ones that are spread over fewer than ten atoms. The optical permittivity is from r²SCAN in VASP.", "check_against_measurements": {"summary": "This method failed its check, against 20 barriers for holes by photoemission on MoS₂ and WS₂ of one or more layers. A change of insulator was 1.31 eV off (root mean square), where 0.5 was allowed and predicting no change gives 1.28. The values were 1.0 eV off, and the worst, one each of TiO₂ and ZnO, 2.5 eV. Three changes of channel on silica were 0.95 eV off, against 0.57. Six conduction edges by internal photoemission were from 0.4 eV too low to 1.4 eV too high. These figures are from before hydrogen was tethered to the anions in the melt. The channel's gap, which the barrier for electrons subtracts, is unchecked, as are the density, the permittivity and the bonds.", "properties": {}}, "caveats": ["By our own rule, a cell is partly crystallised if its cations' strongest Bragg peak is over half a perfect crystal's. Glassy ones have 0.15 to 0.4 of it, and some lie between.", "The hybrid's gaps of these glasses can miss those of real films by about 2 eV either way. Silica's is 9.9 eV against a measured 8.9 (Afanas'ev and Stesmans, 2000)."], "quench_ps": 13.8, "partly_crystallised": false, "density_g_cm3": 7.045, "optical_permittivity_zz": 5.126, "gap_ev": {"r2scan": 2.882, "hse06": 3.827, "dielectric_dependent_pbe0": 4.101, "dielectric_dependent_pbe0_with_vibrations": 4.073}, "cations": {"Hf": {"anions_around": 6.227, "median_bond_angstrom": 2.112}, "Ti": {"anions_around": 5.267, "median_bond_angstrom": 1.946}}, "largest_force_left_ev_angstrom": 0.051, "structure_from_learned_potential": {"lattice_angstrom": [[11.022, 0.0, 0.0], [0.0, 11.022, 0.0], [0.0, 0.0, 11.022]], "sites_fractional": [["Hf", 0.2112, 0.1095, 0.4675], ["O", 0.0728, 0.774, 0.6541], ["O", 0.337, 0.6107, 0.0461], ["Hf", 0.5824, 0.7534, 0.8945], ["O", 0.8011, 0.6653, 0.5404], ["N", 0.1339, 0.9502, 0.0318], ["O", 0.7145, 0.2135, 0.8749], ["Ti", 0.5666, 0.7545, 0.2447], ["O", 0.482, 0.3713, 0.946], ["O", 0.8629, 0.3097, 0.6477], ["O", 0.3837, 0.3844, 0.1466], ["O", 0.1415, 0.4952, 0.7673], ["O", 0.216, 0.1662, 0.0933], ["N", 0.6805, 0.6877, 0.3434], ["Ti", 0.2094, 0.3676, 0.6611], ["Hf", 0.7737, 0.4702, 0.5823], ["Ti", 0.0175, 0.4616, 0.4064], ["O", 0.3091, 0.2584, 0.3895], ["Hf", 0.2675, 0.7818, 0.0176], ["Ti", 0.9256, 0.0014, 0.307], ["O", 0.4806, 0.1054, 0.9231], ["Hf", 0.4803, 0.2664, 0.5087], ["Hf", 0.5839, 0.002, 0.0382], ["O", 0.5153, 0.9071, 0.317], ["N", 0.6433, 0.8232, 0.109], ["O", 0.4657, 0.4309, 0.4053], ["O", 0.299, 0.5879, 0.3751], ["Ti", 0.4256, 0.5561, 0.5065], ["O", 0.4582, 0.0959, 0.1484], ["O", 0.1187, 0.3787, 0.0311], ["O", 0.7377, 0.6733, 0.9479], ["O", 0.1356, 0.6669, 0.1369], ["Hf", 0.1494, 0.1223, 0.9092], ["Hf", 0.95, 0.1546, 0.6865], ["O", 0.717, 0.4465, 0.036], ["Ti", 0.1784, 0.9855, 0.2049], ["N", 0.84, 0.4527, 0.3935], ["N", 0.8638, 0.6413, 0.1778], ["Ti", 0.462, 0.5154, 0.046], ["Hf", 0.3876, 0.1293, 0.7615], ["O", 0.69, 0.3274, 0.2242], ["Hf", 0.0418, 0.6486, 0.7833], ["Hf", 0.7862, 0.2628, 0.0414], ["Ti", 0.9682, 0.967, 0.9987], ["Ti", 0.8116, 0.7721, 0.0753], ["O", 0.4667, 0.7253, 0.4698], ["Hf", 0.3019, 0.4133, 0.303], ["N", 0.1144, 0.4108, 0.2715], ["O", 0.709, 0.107, 0.0937], ["Ti", 0.0496, 0.4005, 0.8871], ["Hf", 0.4268, 0.8928, 0.5451], ["Hf", 0.7275, 0.5055, 0.2195], ["Hf", 0.4992, 0.4322, 0.7726], ["O", 0.8751, 0.883, 0.4071], ["O", 0.5558, 0.5841, 0.1711], ["O", 0.988, 0.0448, 0.8378], ["O", 0.8312, 0.1323, 0.3502], ["N", 0.3621, 0.4566, 0.6336], ["N", 0.0393, 0.6258, 0.3879], ["O", 0.2929, 0.8317, 0.1964], ["O", 0.2968, 0.0316, 0.3166], ["O", 0.1144, 0.3971, 0.5354], ["N", 0.075, 0.1049, 0.2931], ["O", 0.1792, 0.7566, 0.8579], ["N", 0.6645, 0.3166, 0.5236], ["O", 0.6251, 0.8883, 0.5314], ["O", 0.0849, 0.8745, 0.2957], ["Ti", 0.4646, 0.0602, 0.3133], ["N", 0.6816, 0.4315, 0.7547], ["O", 0.8931, 0.3483, 0.9017], ["Ti", 0.6954, 0.2552, 0.7178], ["O", 0.5066, 0.5868, 0.8853], ["O", 0.4318, 0.8395, 0.9655], ["O", 0.0809, 0.2598, 0.7762], ["O", 0.6635, 0.9286, 0.8851], ["O", 0.237, 0.0086, 0.7921], ["O", 0.4278, 0.0781, 0.4944], ["O", 0.3467, 0.7815, 0.6709], ["O", 0.2796, 0.2123, 0.6179], ["O", 0.5702, 0.1839, 0.3603], ["O", 0.8861, 0.926, 0.1519], ["O", 0.244, 0.942, 0.5451], ["Hf", 0.016, 0.5297, 0.1249], ["Hf", 0.6644, 0.9466, 0.7029], ["O", 0.7739, 0.087, 0.6697], ["N", 0.5185, 0.251, 0.7002], ["O", 0.9619, 0.1541, 0.045], ["N", 0.2901, 0.2398, 0.8721], ["Hf", 0.1813, 0.7175, 0.3002], ["O", 0.916, 0.82, 0.9466], ["Hf", 0.3873, 0.2315, 0.0285], ["Hf", 0.0618, 0.2502, 0.1713], ["Ti", 0.6418, 0.7178, 0.5255], ["Hf", 0.799, 0.5114, 0.8803], ["N", 0.9839, 0.5593, 0.9431], ["O", 0.6374, 0.7596, 0.7193], ["O", 0.4887, 0.9772, 0.7025], ["O", 0.0492, 0.1096, 0.5511], ["Hf", 0.8718, 0.7075, 0.3754], ["O", 0.9111, 0.3675, 0.1515], ["O", 0.589, 0.5589, 0.5712], ["Ti", 0.2069, 0.8549, 0.7045], ["Ti", 0.7283, 0.2618, 0.3741], ["O", 0.8917, 0.5566, 0.7188]]}, "structure_after_r2scan": {"lattice_angstrom": [[11.454, 0.136, -0.002], [0.136, 10.772, -0.057], [-0.002, -0.057, 10.869]], "sites_fractional": [["Hf", 0.2059, 0.1147, 0.4685], ["O", 0.0683, 0.7868, 0.6626], ["O", 0.3363, 0.6111, 0.0368], ["Hf", 0.5971, 0.7607, 0.9114], ["O", 0.7778, 0.6569, 0.5492], ["N", 0.1365, 0.9451, 0.0298], ["O", 0.7076, 0.2197, 0.882], ["Ti", 0.5691, 0.7508, 0.2496], ["O", 0.4693, 0.3803, 0.9333], ["O", 0.8627, 0.2997, 0.6502], ["O", 0.383, 0.3933, 0.1485], ["O", 0.13, 0.4975, 0.7793], ["O", 0.2119, 0.1615, 0.0854], ["N", 0.6811, 0.6743, 0.343], ["Ti", 0.215, 0.3669, 0.6847], ["Hf", 0.7968, 0.4593, 0.5811], ["Ti", 0.0404, 0.4693, 0.4185], ["O", 0.3257, 0.2406, 0.3716], ["Hf", 0.2776, 0.786, 0.0109], ["Ti", 0.94, 0.9871, 0.3063], ["O", 0.4661, 0.1113, 0.9248], ["Hf", 0.4924, 0.2705, 0.5025], ["Hf", 0.5682, 0.0056, 0.0593], ["O", 0.5264, 0.9337, 0.2581], ["N", 0.6582, 0.8159, 0.1062], ["O", 0.4427, 0.4375, 0.4299], ["O", 0.2845, 0.5911, 0.3861], ["Ti", 0.3861, 0.5801, 0.5353], ["O", 0.4409, 0.1262, 0.1486], ["O", 0.1155, 0.3735, 0.0318], ["O", 0.7535, 0.6765, 0.9411], ["O", 0.1387, 0.6612, 0.1337], ["Hf", 0.153, 0.1165, 0.8976], ["Hf", 0.947, 0.1417, 0.6863], ["O", 0.7182, 0.4451, 0.0355], ["Ti", 0.1871, 0.992, 0.203], ["N", 0.8743, 0.4721, 0.4056], ["N", 0.8634, 0.6402, 0.1849], ["Ti", 0.461, 0.5187, 0.0431], ["Hf", 0.39, 0.129, 0.753], ["O", 0.707, 0.3273, 0.23], ["Hf", 0.0287, 0.6648, 0.8072], ["Hf", 0.7908, 0.2556, 0.048], ["Ti", 0.9794, 0.9581, 0.996], ["Ti", 0.8177, 0.7697, 0.0762], ["O", 0.4724, 0.7437, 0.4169], ["Hf", 0.3045, 0.4112, 0.3092], ["N", 0.1209, 0.4066, 0.2747], ["O", 0.6951, 0.1102, 0.1002], ["Ti", 0.0425, 0.3995, 0.8893], ["Hf", 0.4202, 0.8944, 0.5289], ["Hf", 0.7295, 0.5088, 0.2137], ["Hf", 0.507, 0.4541, 0.7626], ["O", 0.8828, 0.8717, 0.4034], ["O", 0.558, 0.5869, 0.1664], ["O", 0.9945, 0.0367, 0.8374], ["O", 0.8461, 0.1236, 0.347], ["N", 0.3475, 0.4686, 0.6588], ["N", 0.044, 0.6383, 0.3851], ["O", 0.289, 0.8328, 0.1903], ["O", 0.3005, 0.0061, 0.3355], ["O", 0.129, 0.3936, 0.5449], ["N", 0.0891, 0.1089, 0.2966], ["O", 0.1933, 0.7469, 0.848], ["N", 0.6722, 0.3255, 0.5068], ["O", 0.6123, 0.8817, 0.5301], ["O", 0.0894, 0.8823, 0.2925], ["Ti", 0.4485, 0.0733, 0.3062], ["N", 0.6856, 0.4381, 0.7446], ["O", 0.8907, 0.3398, 0.9016], ["Ti", 0.6945, 0.2543, 0.7247], ["O", 0.5183, 0.5962, 0.8906], ["O", 0.4393, 0.8425, 0.9802], ["O", 0.0721, 0.2504, 0.7759], ["O", 0.6428, 0.9462, 0.8921], ["O", 0.245, 0.9976, 0.7932], ["O", 0.443, 0.0768, 0.4946], ["O", 0.331, 0.7445, 0.6163], ["O", 0.285, 0.2145, 0.6116], ["O", 0.5727, 0.1776, 0.3546], ["O", 0.8947, 0.9186, 0.1461], ["O", 0.2473, 0.9515, 0.5557], ["Hf", 0.0167, 0.5303, 0.1356], ["Hf", 0.6485, 0.9477, 0.7067], ["O", 0.7702, 0.0804, 0.6768], ["N", 0.5236, 0.2532, 0.695], ["O", 0.9531, 0.1455, 0.0551], ["N", 0.2796, 0.247, 0.8542], ["Hf", 0.181, 0.7207, 0.2963], ["O", 0.9377, 0.8057, 0.9331], ["Hf", 0.3713, 0.246, 0.0166], ["Hf", 0.0595, 0.2494, 0.171], ["Ti", 0.6266, 0.7102, 0.5191], ["Hf", 0.8006, 0.5052, 0.8781], ["N", 0.975, 0.5551, 0.9532], ["O", 0.6475, 0.767, 0.7324], ["O", 0.4712, 0.9593, 0.7013], ["O", 0.0496, 0.1034, 0.5518], ["Hf", 0.8703, 0.6866, 0.3876], ["O", 0.9129, 0.3696, 0.1554], ["O", 0.5379, 0.5887, 0.6007], ["Ti", 0.2082, 0.8408, 0.6956], ["Ti", 0.7216, 0.2346, 0.3681], ["O", 0.9007, 0.5574, 0.7223]]}, "run_times": ["r²SCAN and HSE06 on the channel in our DFT code, 2 runs (3 to 12 atoms): 8 to 30 s each on 16 vCPUs (AMD EPYC, Intel Xeon).", "melt, quench and vibrations of the glass with PET-MAD, 6 runs (104 atoms): 2,170 to 2,314 s each on 4 vCPUs (AMD EPYC).", "r²SCAN relaxation of the glass in our DFT code, 6 runs (104 atoms): 270 to 651 s each on 16 vCPUs (AMD EPYC, Intel Xeon).", "levels of the glass in our DFT code, once with HSE06 and twice with dielectric-dependent PBE0, 6 runs (104 atoms): 491 to 787 s each on 16 vCPUs (AMD EPYC).", "melt and quench of the film with PET-MAD, 16 runs (124 atoms): 1,857 to 2,975 s each on 4 vCPUs (AMD EPYC).", "relaxation of the sheet on the film with PET-MAD and D3, 16 runs (160 atoms): 439 to 855 s each on 4 vCPUs (AMD EPYC).", "r²SCAN+rVV10 relaxation of the stack in our DFT code, 16 runs (160 atoms): 104 to 198 s each on 16 vCPUs (AMD EPYC, Intel Xeon)."]}